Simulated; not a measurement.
{"material": "amorphous Y₀.₅Zr₀.₅O₁.₅N₀.₁₇ on GaN", "family": "amorphous insulators on GaN and silicon carbide", "design": {"channel": "GaN", "host": "Zr", "guest": "Y", "share": 0.5, "nitrogen": 0.1}, "what": "one periodic stack of partly crystallised Y₀.₅Zr₀.₅O₁.₅N₀.₁₇ and GaN(0001), with two interfaces", "formula": "Ga120Y20Zr20H18N128O67", "method": "Quenched from the melt with the learned potential PET-MAD, and partly relaxed in r²SCAN with the channel's inner planes held. The barriers use this stack's line-up, HSE06 edges for the channel, and dielectric-dependent PBE0 edges for the vibrating glass. The channel is two mirrored halves, whose backs are capped with hydrogen and face each other across a gap.", "check_against_measurements": {"summary": "Barriers for holes were compared with 18 photoemission values from three groups, mostly of simple oxides on GaN. A change of insulator within one group's values was 0.63 eV off, against 1.03 eV for predicting no change, but among the metal oxides alone it was hardly better than predicting no change. Barriers for electrons failed the same check (1.6 eV off, no better than no change), and oxynitrides, the interface's own dipole and the other properties are unchecked.", "properties": {"barrier for holes": {"bar": "missed, with an error in a change of 0.63 eV, where 0.5 was allowed and predicting no change gives 1.03", "least_change_taken_as_resolved": "0.65 eV"}}, "failed": {"barrier for electrons": "an error in a change of 1.63 eV, against a bar of 0.50 and 1.60 for predicting no change"}}, "known_limit": "Against 12 measured cases on GaN and SiC, ten of this method's conduction edges were within about 0.8 eV, as often high as low. MgO's was about 3 eV too low, and that of an oxide of Al and Ti 1.5 eV too high. So a change in the barrier for electrons between insulators was no better than predicting none.", "caveats": ["By our own rule, a cell is partly crystallised if its cations' strongest Bragg peak is over half a perfect crystal's. Glassy ones have 0.15 to 0.4 of it, and some lie between.", "The hybrid's gaps of these glasses can miss those of real films by about 2 eV either way. Silica's is 9.9 eV against a measured 8.9 (Afanas'ev and Stesmans, 2000), and MgO's barriers on GaN are 2.3 eV for holes and 0.1 for electrons, against a measured 1.2 and 2.8 (Supardan and colleagues, 2019)."], "against_photoemission": "This very pair wasn't compared. In the check's ZrO₂ on GaN, the insulator's conduction edge over the channel's valence edge is 0.32 eV below one group's measured value, and the barrier for holes is 0.75 eV above one group's measured value. Nitrogen moves the valence edge, and this design may miss by another amount.", "quench_ps": 13.8, "partly_crystallised": true, "strongest_bragg_peak_of_the_cations": 0.523, "barriers_ev": {"electrons": 1.159, "holes": 0.615}, "r2scan_gap_at_one_k_point_ev": 1.994, "largest_force_left_ev_angstrom": 0.029, "structure_from_learned_potential": {"lattice_angstrom": [[9.567, 5.524, 0.0], [-9.567, 5.524, 0.0], [0.0, 0.0, 45.822]], "sites_fractional": [["Ga", 0.9975, 0.4975, 0.6122], ["Ga", 0.1672, 0.8298, 0.6102], ["Ga", 0.9986, 0.9935, 0.6132], ["Ga", 0.1657, 0.336, 0.6098], ["Ga", 0.3333, 0.6663, 0.6098], ["Ga", 0.3293, 0.167, 0.6124], ["Ga", 0.4993, 0.5012, 0.6137], ["Ga", 0.6685, 0.8366, 0.6136], ["Ga", 0.5025, 0.0014, 0.614], ["Ga", 0.6636, 0.3327, 0.6125], ["Ga", 0.8341, 0.6621, 0.6137], ["Ga", 0.8396, 0.1685, 0.6114], ["N", 0.1644, 0.6627, 0.5972], ["N", 0.3357, 0.0015, 0.5991], ["N", 0.1626, 0.1641, 0.5987], ["N", 0.3348, 0.5003, 0.5975], ["N", 0.5022, 0.8365, 0.5987], ["N", 0.496, 0.3337, 0.5986], ["N", 0.6687, 0.6684, 0.5999], ["N", 0.8358, 0.9982, 0.5984], ["N", 0.668, 0.1659, 0.5991], ["N", 0.8303, 0.4977, 0.598], ["N", 0.9991, 0.8291, 0.5986], ["N", 0.0003, 0.3346, 0.5971], ["Ga", 0.1657, 0.6654, 0.5551], ["Ga", 0.3345, 0.0007, 0.5559], ["Ga", 0.1659, 0.1657, 0.5557], ["Ga", 0.3343, 0.5001, 0.5552], ["Ga", 0.5012, 0.8346, 0.5558], ["Ga", 0.4997, 0.3339, 0.556], ["Ga", 0.6672, 0.6671, 0.5566], ["Ga", 0.8337, 0.9993, 0.5558], ["Ga", 0.6667, 0.1665, 0.5561], ["Ga", 0.8329, 0.5, 0.5558], ["Ga", 0.999, 0.8325, 0.5558], ["Ga", 0.9998, 0.3337, 0.555], ["N", 0.0, 0.5, 0.5417], ["N", 0.1667, 0.8333, 0.5417], ["N", 0.0, 0.0, 0.5417], ["N", 0.1667, 0.3333, 0.5417], ["N", 0.3333, 0.6667, 0.5417], ["N", 0.3333, 0.1667, 0.5417], ["N", 0.5, 0.5, 0.5417], ["N", 0.6667, 0.8333, 0.5417], ["N", 0.5, 0.0, 0.5417], ["N", 0.6667, 0.3333, 0.5417], ["N", 0.8333, 0.6667, 0.5417], ["N", 0.8333, 0.1667, 0.5417], ["Ga", 0.0, 0.5, 0.499], ["Ga", 0.1667, 0.8333, 0.499], ["Ga", 0.0, 0.0, 0.499], ["Ga", 0.1667, 0.3333, 0.499], ["Ga", 0.3333, 0.6667, 0.499], ["Ga", 0.3333, 0.1667, 0.499], ["Ga", 0.5, 0.5, 0.499], ["Ga", 0.6667, 0.8333, 0.499], ["Ga", 0.5, 0.0, 0.499], ["Ga", 0.6667, 0.3333, 0.499], ["Ga", 0.8333, 0.6667, 0.499], ["Ga", 0.8333, 0.1667, 0.499], ["N", 0.1667, 0.6667, 0.485], ["N", 0.3333, 1.0, 0.485], ["N", 0.1667, 0.1667, 0.485], ["N", 0.3333, 0.5, 0.485], ["N", 0.5, 0.8333, 0.485], ["N", 0.5, 0.3333, 0.485], ["N", 0.6667, 0.6667, 0.485], ["N", 0.8333, 1.0, 0.485], ["N", 0.6667, 0.1667, 0.485], ["N", 0.8333, 0.5, 0.485], ["N", 0.0, 0.8333, 0.485], ["N", 1.0, 0.3333, 0.485], ["Ga", 0.1667, 0.6667, 0.4423], ["Ga", 0.3333, 1.0, 0.4423], ["Ga", 0.1667, 0.1667, 0.4423], ["Ga", 0.3333, 0.5, 0.4423], ["Ga", 0.5, 0.8333, 0.4423], ["Ga", 0.5, 0.3333, 0.4423], ["Ga", 0.6667, 0.6667, 0.4423], ["Ga", 0.8333, 1.0, 0.4423], ["Ga", 0.6667, 0.1667, 0.4423], ["Ga", 0.8333, 0.5, 0.4423], ["Ga", 0.0, 0.8333, 0.4423], ["Ga", 1.0, 0.3333, 0.4423], ["N", 0.0, 0.5, 0.4283], ["N", 0.1667, 0.8333, 0.4283], ["N", 0.0, 0.0, 0.4283], ["N", 0.1667, 0.3333, 0.4283], ["N", 0.3333, 0.6667, 0.4283], ["N", 0.3333, 0.1667, 0.4283], ["N", 0.5, 0.5, 0.4283], ["N", 0.6667, 0.8333, 0.4283], ["N", 0.5, 0.0, 0.4283], ["N", 0.6667, 0.3333, 0.4283], ["N", 0.8333, 0.6667, 0.4283], ["N", 0.8333, 0.1667, 0.4283], ["Ga", 0.0, 0.5, 0.3856], ["Ga", 0.1667, 0.8333, 0.3856], ["Ga", 0.0, 0.0, 0.3856], ["Ga", 0.1667, 0.3333, 0.3856], ["Ga", 0.3333, 0.6667, 0.3856], ["Ga", 0.3333, 0.1667, 0.3856], ["Ga", 0.5, 0.5, 0.3856], ["Ga", 0.6667, 0.8333, 0.3856], ["Ga", 0.5, 0.0, 0.3856], ["Ga", 0.6667, 0.3333, 0.3856], ["Ga", 0.8333, 0.6667, 0.3856], ["Ga", 0.8333, 0.1667, 0.3856], ["N", 0.1667, 0.6667, 0.3716], ["N", 0.3333, 1.0, 0.3716], ["N", 0.1667, 0.1667, 0.3716], ["N", 0.3333, 0.5, 0.3716], ["N", 0.5, 0.8333, 0.3716], ["N", 0.5, 0.3333, 0.3716], ["N", 0.6667, 0.6667, 0.3716], ["N", 0.8333, 1.0, 0.3716], ["N", 0.6667, 0.1667, 0.3716], ["N", 0.8333, 0.5, 0.3716], ["N", 0.0, 0.8333, 0.3716], ["N", 1.0, 0.3333, 0.3716], ["H", 0.3333, 1.0, 0.3494], ["H", 0.1667, 0.1667, 0.3494], ["H", 0.3333, 0.5, 0.3494], ["H", 0.5, 0.8333, 0.3494], ["H", 0.6667, 0.6667, 0.3494], ["H", 0.6667, 0.1667, 0.3494], ["H", 0.8333, 0.5, 0.3494], ["H", 0.0, 0.8333, 0.3494], ["H", 1.0, 0.3333, 0.3494], ["Ga", 0.0095, 0.5011, 0.9981], ["Ga", 0.1668, 0.8373, 0.0011], ["Ga", 0.0059, 0.0018, 0.0007], ["Ga", 0.1639, 0.3233, 0.0018], ["Ga", 0.333, 0.6579, 0.0018], ["Ga", 0.3405, 0.1696, 0.9987], ["Ga", 0.5044, 0.5055, 0.0005], ["Ga", 0.6843, 0.8431, 0.0018], ["Ga", 0.4991, 0.9859, 0.9925], ["Ga", 0.6674, 0.3379, 0.997], ["Ga", 0.8352, 0.6609, 0.0064], ["Ga", 0.8325, 0.1738, 0.9999], ["N", 0.171, 0.6695, 0.0133], ["N", 0.3405, 0.0003, 0.0119], ["N", 0.1733, 0.1629, 0.015], ["N", 0.3321, 0.4929, 0.0148], ["N", 0.5052, 0.827, 0.0128], ["N", 0.5027, 0.3377, 0.0137], ["N", 0.6729, 0.6697, 0.0148], ["N", 0.843, 0.011, 0.0147], ["N", 0.658, 0.1623, 0.0113], ["N", 0.8423, 0.4981, 0.0142], ["N", 0.9986, 0.8316, 0.0151], ["N", 0.0019, 0.3354, 0.0145], ["Ga", 0.1665, 0.6664, 0.0565], ["Ga", 0.3363, 0.0013, 0.0553], ["Ga", 0.1683, 0.1663, 0.057], ["Ga", 0.333, 0.4987, 0.0571], ["Ga", 0.5006, 0.834, 0.0559], ["Ga", 0.5002, 0.3334, 0.0561], ["Ga", 0.6661, 0.6669, 0.0577], ["Ga", 0.8353, 0.0026, 0.057], ["Ga", 0.6639, 0.1652, 0.0548], ["Ga", 0.8342, 0.4974, 0.0571], ["Ga", 0.0009, 0.8343, 0.0578], ["Ga", 0.9998, 0.3336, 0.0567], ["N", 0.0, 0.5, 0.0706], ["N", 0.1667, 0.8333, 0.0706], ["N", 0.0, 0.0, 0.0706], ["N", 0.1667, 0.3333, 0.0706], ["N", 0.3333, 0.6667, 0.0706], ["N", 0.3333, 0.1667, 0.0706], ["N", 0.5, 0.5, 0.0706], ["N", 0.6667, 0.8333, 0.0706], ["N", 0.5, 0.0, 0.0706], ["N", 0.6667, 0.3333, 0.0706], ["N", 0.8333, 0.6667, 0.0706], ["N", 0.8333, 0.1667, 0.0706], ["Ga", 0.0, 0.5, 0.1134], ["Ga", 0.1667, 0.8333, 0.1134], ["Ga", 0.0, 0.0, 0.1134], ["Ga", 0.1667, 0.3333, 0.1134], ["Ga", 0.3333, 0.6667, 0.1134], ["Ga", 0.3333, 0.1667, 0.1134], ["Ga", 0.5, 0.5, 0.1134], ["Ga", 0.6667, 0.8333, 0.1134], ["Ga", 0.5, 0.0, 0.1134], ["Ga", 0.6667, 0.3333, 0.1134], ["Ga", 0.8333, 0.6667, 0.1134], ["Ga", 0.8333, 0.1667, 0.1134], ["N", 0.1667, 0.6667, 0.1273], ["N", 0.3333, 1.0, 0.1273], ["N", 0.1667, 0.1667, 0.1273], ["N", 0.3333, 0.5, 0.1273], ["N", 0.5, 0.8333, 0.1273], ["N", 0.5, 0.3333, 0.1273], ["N", 0.6667, 0.6667, 0.1273], ["N", 0.8333, 1.0, 0.1273], ["N", 0.6667, 0.1667, 0.1273], ["N", 0.8333, 0.5, 0.1273], ["N", 0.0, 0.8333, 0.1273], ["N", 1.0, 0.3333, 0.1273], ["Ga", 0.1667, 0.6667, 0.17], ["Ga", 0.3333, 1.0, 0.17], ["Ga", 0.1667, 0.1667, 0.17], ["Ga", 0.3333, 0.5, 0.17], ["Ga", 0.5, 0.8333, 0.17], ["Ga", 0.5, 0.3333, 0.17], ["Ga", 0.6667, 0.6667, 0.17], ["Ga", 0.8333, 1.0, 0.17], ["Ga", 0.6667, 0.1667, 0.17], ["Ga", 0.8333, 0.5, 0.17], ["Ga", 0.0, 0.8333, 0.17], ["Ga", 1.0, 0.3333, 0.17], ["N", 0.0, 0.5, 0.184], ["N", 0.1667, 0.8333, 0.184], ["N", 0.0, 0.0, 0.184], ["N", 0.1667, 0.3333, 0.184], ["N", 0.3333, 0.6667, 0.184], ["N", 0.3333, 0.1667, 0.184], ["N", 0.5, 0.5, 0.184], ["N", 0.6667, 0.8333, 0.184], ["N", 0.5, 0.0, 0.184], ["N", 0.6667, 0.3333, 0.184], ["N", 0.8333, 0.6667, 0.184], ["N", 0.8333, 0.1667, 0.184], ["Ga", 0.0, 0.5, 0.2267], ["Ga", 0.1667, 0.8333, 0.2267], ["Ga", 0.0, 0.0, 0.2267], ["Ga", 0.1667, 0.3333, 0.2267], ["Ga", 0.3333, 0.6667, 0.2267], ["Ga", 0.3333, 0.1667, 0.2267], ["Ga", 0.5, 0.5, 0.2267], ["Ga", 0.6667, 0.8333, 0.2267], ["Ga", 0.5, 0.0, 0.2267], ["Ga", 0.6667, 0.3333, 0.2267], ["Ga", 0.8333, 0.6667, 0.2267], ["Ga", 0.8333, 0.1667, 0.2267], ["N", 0.1667, 0.6667, 0.2407], ["N", 0.3333, 1.0, 0.2407], ["N", 0.1667, 0.1667, 0.2407], ["N", 0.3333, 0.5, 0.2407], ["N", 0.5, 0.8333, 0.2407], ["N", 0.5, 0.3333, 0.2407], ["N", 0.6667, 0.6667, 0.2407], ["N", 0.8333, 1.0, 0.2407], ["N", 0.6667, 0.1667, 0.2407], ["N", 0.8333, 0.5, 0.2407], ["N", 0.0, 0.8333, 0.2407], ["N", 1.0, 0.3333, 0.2407], ["H", 0.3333, 1.0, 0.2629], ["H", 0.1667, 0.1667, 0.2629], ["H", 0.3333, 0.5, 0.2629], ["H", 0.5, 0.8333, 0.2629], ["H", 0.6667, 0.6667, 0.2629], ["H", 0.6667, 0.1667, 0.2629], ["H", 0.8333, 0.5, 0.2629], ["H", 0.0, 0.8333, 0.2629], ["H", 1.0, 0.3333, 0.2629], ["O", 0.3507, 0.186, 0.9578], ["O", 0.3143, 0.4086, 0.9096], ["O", 0.9031, 0.4832, 0.755], ["O", 0.5163, 0.756, 0.9031], ["O", 0.7005, 0.8654, 0.7661], ["Zr", 0.6749, 0.4413, 0.8034], ["O", 0.4539, 0.1933, 0.7179], ["O", 0.8614, 0.1584, 0.6511], ["N", 0.8539, 0.7893, 0.7154], ["O", 0.0244, 0.2894, 0.9035], ["O", 0.3131, 0.1618, 0.654], ["O", 0.8407, 0.6553, 0.6551], ["Zr", 0.8239, 0.6125, 0.7402], ["Y", 0.025, 0.7587, 0.8046], ["O", 0.0892, 0.7373, 0.8535], ["Y", 0.893, 0.0656, 0.9367], ["Y", 0.54, 0.9929, 0.9037], ["O", 0.1688, 0.3418, 0.6505], ["O", 0.0393, 0.5076, 0.9569], ["O", 0.9834, 0.6153, 0.706], ["Zr", 0.4623, 0.3812, 0.7286], ["N", 0.8336, 0.8742, 0.8259], ["O", 0.2985, 0.6753, 0.7074], ["Y", 0.9263, 0.0882, 0.8046], ["O", 0.0282, 0.0345, 0.9026], ["Zr", 0.1632, 0.2294, 0.8812], ["Zr", 0.852, 0.951, 0.7343], ["O", 0.2873, 0.1377, 0.8866], ["O", 0.993, 0.4088, 0.8379], ["Y", 0.6767, 0.6784, 0.6798], ["O", 0.3403, 0.3301, 0.763], ["O", 0.4767, 0.2947, 0.8132], ["N", 0.4774, 0.9075, 0.9528], ["O", 0.4262, 0.629, 0.7829], ["O", 0.132, 0.2899, 0.9625], ["Y", 0.5053, 0.3848, 0.9356], ["O", 0.4855, 0.0631, 0.8578], ["O", 0.6909, 0.4977, 0.7059], ["O", 0.5444, 0.0876, 0.7641], ["N", 0.5048, 0.0029, 0.6597], ["O", 0.0213, 0.9824, 0.654], ["Zr", 0.7978, 0.5638, 0.8699], ["Y", 0.3431, 0.4178, 0.8065], ["Y", 0.322, 0.9893, 0.7509], ["O", 0.9687, 0.4753, 0.6515], ["O", 0.319, 0.3532, 0.8531], ["Y", 0.5818, 0.0835, 0.8134], ["O", 0.2956, 0.9045, 0.9048], ["O", 0.0536, 0.7715, 0.757], ["O", 0.7387, 0.2413, 0.7029], ["N", 0.6433, 0.3263, 0.6534], ["O", 0.8325, 0.7519, 0.8835], ["O", 0.3317, 0.6724, 0.6499], ["Y", 0.4909, 0.7508, 0.7409], ["O", 0.5636, 0.5707, 0.8294], ["Zr", 0.1265, 0.6393, 0.7398], ["Zr", 0.8665, 0.9362, 0.8693], ["Zr", 0.1251, 0.1769, 0.6743], ["O", 0.8723, 0.2129, 0.7628], ["Zr", 0.335, 0.7349, 0.8054], ["O", 0.1741, 0.8134, 0.6504], ["O", 0.6642, 0.92, 0.7119], ["O", 0.8292, 0.1936, 0.9598], ["O", 0.0315, 0.1223, 0.8491], ["O", 0.5925, 0.471, 0.8895], ["O", 0.6976, 0.3607, 0.8485], ["O", 0.7496, 0.6448, 0.7794], ["O", 0.9085, 0.4904, 0.8902], ["Zr", 0.7054, 0.0408, 0.676], ["Y", 0.2363, 0.7449, 0.9382], ["O", 0.1115, 0.6159, 0.7942], ["Zr", 0.8197, 0.4401, 0.6782], ["Y", 0.4851, 0.2805, 0.8611], ["Zr", 0.3231, 0.8176, 0.6751], ["O", 0.755, 0.3132, 0.7954], ["O", 0.7793, 0.124, 0.8299], ["Y", 0.1215, 0.2655, 0.7451], ["O", 0.0175, 0.002, 0.9613], ["N", 0.6852, 0.4046, 0.959], ["Y", 0.8243, 0.2559, 0.8675], ["O", 0.7206, 0.8648, 0.9611], ["O", 0.5413, 0.8658, 0.8136], ["Zr", 0.6571, 0.7521, 0.8042], ["O", 0.1441, 0.8409, 0.9614], ["O", 0.5013, 0.5844, 0.7154], ["N", 0.2999, 0.6144, 0.8421], ["O", 0.1266, 0.4652, 0.7494], ["Zr", 0.9839, 0.4015, 0.7911], ["O", 0.1977, 0.5903, 0.9031], ["O", 0.2812, 0.9058, 0.8099], ["Zr", 0.4811, 0.1754, 0.6747], ["Y", 0.1844, 0.017, 0.9332], ["Zr", 0.5277, 0.7441, 0.9455], ["Y", 0.2626, 0.948, 0.8608], ["Zr", 0.1184, 0.5761, 0.8628], ["O", 0.3268, 0.7961, 0.7579], ["Y", 0.0267, 0.816, 0.6827], ["O", 0.0123, 0.0444, 0.7636], ["O", 0.4967, 0.527, 0.6535], ["O", 0.8458, 0.5954, 0.8267], ["Zr", 0.7178, 0.257, 0.7486], ["O", 0.6343, 0.3969, 0.7574], ["O", 0.9739, 0.1194, 0.7064], ["Y", 0.8256, 0.3649, 0.9349], ["O", 0.1089, 0.3106, 0.7961], ["O", 0.6708, 0.2142, 0.904], ["N", 0.269, 0.306, 0.7049], ["O", 0.3164, 0.6169, 0.9602], ["Y", 0.4445, 0.5733, 0.8727], ["O", 0.6783, 0.859, 0.6544], ["O", 0.2469, 0.9009, 0.7067], ["Y", 0.3241, 0.5112, 0.6801], ["O", 0.5168, 0.5552, 0.9609], ["O", 0.7625, 0.0161, 0.8921], ["Zr", 0.1699, 0.4324, 0.9336]]}, "structure_after_r2scan": {"lattice_angstrom": [[9.567, 5.524, 0.0], [-9.567, 5.524, 0.0], [0.0, 0.0, 45.822]], "sites_fractional": [["Ga", 0.9979, 0.4978, 0.6129], ["Ga", 0.1671, 0.8305, 0.611], ["Ga", 0.0022, 0.9972, 0.613], ["Ga", 0.1661, 0.3359, 0.6087], ["Ga", 0.3338, 0.6681, 0.6101], ["Ga", 0.3335, 0.1673, 0.6127], ["Ga", 0.4966, 0.4995, 0.6132], ["Ga", 0.6693, 0.8371, 0.613], ["Ga", 0.5016, 0.0013, 0.615], ["Ga", 0.6644, 0.3344, 0.6118], ["Ga", 0.8336, 0.6631, 0.6139], ["Ga", 0.8393, 0.169, 0.6116], ["N", 0.1641, 0.6635, 0.5976], ["N", 0.3356, 0.9996, 0.599], ["N", 0.166, 0.1653, 0.5984], ["N", 0.3342, 0.5021, 0.5971], ["N", 0.5032, 0.8375, 0.5988], ["N", 0.497, 0.3348, 0.5979], ["N", 0.668, 0.668, 0.5999], ["N", 0.8375, 0.9999, 0.5984], ["N", 0.6679, 0.1652, 0.5993], ["N", 0.8328, 0.5003, 0.598], ["N", 0.9994, 0.831, 0.599], ["N", 0.9988, 0.3347, 0.5969], ["Ga", 0.1656, 0.6656, 0.5554], ["Ga", 0.3346, 0.0003, 0.5561], ["Ga", 0.1667, 0.1658, 0.5557], ["Ga", 0.3343, 0.5006, 0.555], ["Ga", 0.5011, 0.835, 0.556], ["Ga", 0.4995, 0.3339, 0.5558], ["Ga", 0.6671, 0.6668, 0.5566], ["Ga", 0.8341, 0.9999, 0.5559], ["Ga", 0.6664, 0.166, 0.5563], ["Ga", 0.8334, 0.5004, 0.5559], ["Ga", 0.9993, 0.8327, 0.556], ["Ga", 0.9991, 0.3339, 0.555], ["N", 0.0, 0.5, 0.5417], ["N", 0.1667, 0.8333, 0.5417], ["N", 0.0, 0.0, 0.5417], ["N", 0.1667, 0.3333, 0.5417], ["N", 0.3333, 0.6667, 0.5417], ["N", 0.3333, 0.1667, 0.5417], ["N", 0.5, 0.5, 0.5417], ["N", 0.6667, 0.8333, 0.5417], ["N", 0.5, 0.0, 0.5417], ["N", 0.6667, 0.3333, 0.5417], ["N", 0.8333, 0.6667, 0.5417], ["N", 0.8333, 0.1667, 0.5417], ["Ga", 0.0, 0.5, 0.499], ["Ga", 0.1667, 0.8333, 0.499], ["Ga", 0.0, 0.0, 0.499], ["Ga", 0.1667, 0.3333, 0.499], ["Ga", 0.3333, 0.6667, 0.499], ["Ga", 0.3333, 0.1667, 0.499], ["Ga", 0.5, 0.5, 0.499], ["Ga", 0.6667, 0.8333, 0.499], ["Ga", 0.5, 0.0, 0.499], ["Ga", 0.6667, 0.3333, 0.499], ["Ga", 0.8333, 0.6667, 0.499], ["Ga", 0.8333, 0.1667, 0.499], ["N", 0.1667, 0.6667, 0.485], ["N", 0.3333, 1.0, 0.485], ["N", 0.1667, 0.1667, 0.485], ["N", 0.3333, 0.5, 0.485], ["N", 0.5, 0.8333, 0.485], ["N", 0.5, 0.3333, 0.485], ["N", 0.6667, 0.6667, 0.485], ["N", 0.8333, 1.0, 0.485], ["N", 0.6667, 0.1667, 0.485], ["N", 0.8333, 0.5, 0.485], ["N", 0.0, 0.8333, 0.485], ["N", 1.0, 0.3333, 0.485], ["Ga", 0.1667, 0.6667, 0.4423], ["Ga", 0.3333, 1.0, 0.4423], ["Ga", 0.1667, 0.1667, 0.4423], ["Ga", 0.3333, 0.5, 0.4423], ["Ga", 0.5, 0.8333, 0.4423], ["Ga", 0.5, 0.3333, 0.4423], ["Ga", 0.6667, 0.6667, 0.4423], ["Ga", 0.8333, 1.0, 0.4423], ["Ga", 0.6667, 0.1667, 0.4423], ["Ga", 0.8333, 0.5, 0.4423], ["Ga", 0.0, 0.8333, 0.4423], ["Ga", 1.0, 0.3333, 0.4423], ["N", 0.0, 0.5, 0.4283], ["N", 0.1667, 0.8333, 0.4283], ["N", 0.0, 0.0, 0.4283], ["N", 0.1667, 0.3333, 0.4283], ["N", 0.3333, 0.6667, 0.4283], ["N", 0.3333, 0.1667, 0.4283], ["N", 0.5, 0.5, 0.4283], ["N", 0.6667, 0.8333, 0.4283], ["N", 0.5, 0.0, 0.4283], ["N", 0.6667, 0.3333, 0.4283], ["N", 0.8333, 0.6667, 0.4283], ["N", 0.8333, 0.1667, 0.4283], ["Ga", 0.0, 0.5, 0.3856], ["Ga", 0.1667, 0.8333, 0.3856], ["Ga", 0.0, 0.0, 0.3856], ["Ga", 0.1667, 0.3333, 0.3856], ["Ga", 0.3333, 0.6667, 0.3856], ["Ga", 0.3333, 0.1667, 0.3856], ["Ga", 0.5, 0.5, 0.3856], ["Ga", 0.6667, 0.8333, 0.3856], ["Ga", 0.5, 0.0, 0.3856], ["Ga", 0.6667, 0.3333, 0.3856], ["Ga", 0.8333, 0.6667, 0.3856], ["Ga", 0.8333, 0.1667, 0.3856], ["N", 0.1667, 0.6667, 0.3716], ["N", 0.3333, 1.0, 0.3716], ["N", 0.1667, 0.1667, 0.3716], ["N", 0.3333, 0.5, 0.3716], ["N", 0.5, 0.8333, 0.3716], ["N", 0.5, 0.3333, 0.3716], ["N", 0.6667, 0.6667, 0.3716], ["N", 0.8333, 1.0, 0.3716], ["N", 0.6667, 0.1667, 0.3716], ["N", 0.8333, 0.5, 0.3716], ["N", 0.0, 0.8333, 0.3716], ["N", 1.0, 0.3333, 0.3716], ["H", 0.3333, 1.0, 0.3494], ["H", 0.1667, 0.1667, 0.3494], ["H", 0.3333, 0.5, 0.3494], ["H", 0.5, 0.8333, 0.3494], ["H", 0.6667, 0.6667, 0.3494], ["H", 0.6667, 0.1667, 0.3494], ["H", 0.8333, 0.5, 0.3494], ["H", 0.0, 0.8333, 0.3494], ["H", 1.0, 0.3333, 0.3494], ["Ga", 0.0048, 0.5009, 0.9985], ["Ga", 0.1629, 0.838, 0.0009], ["Ga", 0.0013, 0.0033, 0.0003], ["Ga", 0.1641, 0.3262, 0.0025], ["Ga", 0.3272, 0.6574, 0.0017], ["Ga", 0.3352, 0.1685, 0.9986], ["Ga", 0.5008, 0.5067, 0.0006], ["Ga", 0.6795, 0.8421, 0.0016], ["Ga", 0.4939, 0.9856, 0.9924], ["Ga", 0.6613, 0.3377, 0.997], ["Ga", 0.8322, 0.6613, 0.0055], ["Ga", 0.8304, 0.1749, 0.0001], ["N", 0.1666, 0.6702, 0.0135], ["N", 0.3367, 0.0004, 0.012], ["N", 0.1691, 0.1625, 0.0152], ["N", 0.3305, 0.4958, 0.0154], ["N", 0.5009, 0.8265, 0.0127], ["N", 0.4972, 0.3375, 0.0138], ["N", 0.6704, 0.67, 0.0147], ["N", 0.8383, 0.0104, 0.0146], ["N", 0.6554, 0.1628, 0.0114], ["N", 0.8377, 0.4978, 0.0141], ["N", 0.9951, 0.833, 0.0148], ["N", 0.0005, 0.3362, 0.0147], ["Ga", 0.1661, 0.6667, 0.0565], ["Ga", 0.3358, 0.0012, 0.0552], ["Ga", 0.1679, 0.1661, 0.057], ["Ga", 0.333, 0.4993, 0.0573], ["Ga", 0.5, 0.8337, 0.0558], ["Ga", 0.4994, 0.3333, 0.0561], ["Ga", 0.6661, 0.667, 0.0576], ["Ga", 0.8347, 0.0024, 0.0569], ["Ga", 0.6634, 0.1652, 0.0547], ["Ga", 0.8339, 0.4977, 0.0569], ["Ga", 0.0003, 0.8345, 0.0574], ["Ga", 0.9996, 0.3336, 0.0568], ["N", 0.0, 0.5, 0.0706], ["N", 0.1667, 0.8333, 0.0706], ["N", 0.0, 0.0, 0.0706], ["N", 0.1667, 0.3333, 0.0706], ["N", 0.3333, 0.6667, 0.0706], ["N", 0.3333, 0.1667, 0.0706], ["N", 0.5, 0.5, 0.0706], ["N", 0.6667, 0.8333, 0.0706], ["N", 0.5, 0.0, 0.0706], ["N", 0.6667, 0.3333, 0.0706], ["N", 0.8333, 0.6667, 0.0706], ["N", 0.8333, 0.1667, 0.0706], ["Ga", 0.0, 0.5, 0.1134], ["Ga", 0.1667, 0.8333, 0.1134], ["Ga", 0.0, 0.0, 0.1134], ["Ga", 0.1667, 0.3333, 0.1134], ["Ga", 0.3333, 0.6667, 0.1134], ["Ga", 0.3333, 0.1667, 0.1134], ["Ga", 0.5, 0.5, 0.1134], ["Ga", 0.6667, 0.8333, 0.1134], ["Ga", 0.5, 0.0, 0.1134], ["Ga", 0.6667, 0.3333, 0.1134], ["Ga", 0.8333, 0.6667, 0.1134], ["Ga", 0.8333, 0.1667, 0.1134], ["N", 0.1667, 0.6667, 0.1273], ["N", 0.3333, 1.0, 0.1273], ["N", 0.1667, 0.1667, 0.1273], ["N", 0.3333, 0.5, 0.1273], ["N", 0.5, 0.8333, 0.1273], ["N", 0.5, 0.3333, 0.1273], ["N", 0.6667, 0.6667, 0.1273], ["N", 0.8333, 1.0, 0.1273], ["N", 0.6667, 0.1667, 0.1273], ["N", 0.8333, 0.5, 0.1273], ["N", 0.0, 0.8333, 0.1273], ["N", 1.0, 0.3333, 0.1273], ["Ga", 0.1667, 0.6667, 0.17], ["Ga", 0.3333, 1.0, 0.17], ["Ga", 0.1667, 0.1667, 0.17], ["Ga", 0.3333, 0.5, 0.17], ["Ga", 0.5, 0.8333, 0.17], ["Ga", 0.5, 0.3333, 0.17], ["Ga", 0.6667, 0.6667, 0.17], ["Ga", 0.8333, 1.0, 0.17], ["Ga", 0.6667, 0.1667, 0.17], ["Ga", 0.8333, 0.5, 0.17], ["Ga", 0.0, 0.8333, 0.17], ["Ga", 1.0, 0.3333, 0.17], ["N", 0.0, 0.5, 0.184], ["N", 0.1667, 0.8333, 0.184], ["N", 0.0, 0.0, 0.184], ["N", 0.1667, 0.3333, 0.184], ["N", 0.3333, 0.6667, 0.184], ["N", 0.3333, 0.1667, 0.184], ["N", 0.5, 0.5, 0.184], ["N", 0.6667, 0.8333, 0.184], ["N", 0.5, 0.0, 0.184], ["N", 0.6667, 0.3333, 0.184], ["N", 0.8333, 0.6667, 0.184], ["N", 0.8333, 0.1667, 0.184], ["Ga", 0.0, 0.5, 0.2267], ["Ga", 0.1667, 0.8333, 0.2267], ["Ga", 0.0, 0.0, 0.2267], ["Ga", 0.1667, 0.3333, 0.2267], ["Ga", 0.3333, 0.6667, 0.2267], ["Ga", 0.3333, 0.1667, 0.2267], ["Ga", 0.5, 0.5, 0.2267], ["Ga", 0.6667, 0.8333, 0.2267], ["Ga", 0.5, 0.0, 0.2267], ["Ga", 0.6667, 0.3333, 0.2267], ["Ga", 0.8333, 0.6667, 0.2267], ["Ga", 0.8333, 0.1667, 0.2267], ["N", 0.1667, 0.6667, 0.2407], ["N", 0.3333, 1.0, 0.2407], ["N", 0.1667, 0.1667, 0.2407], ["N", 0.3333, 0.5, 0.2407], ["N", 0.5, 0.8333, 0.2407], ["N", 0.5, 0.3333, 0.2407], ["N", 0.6667, 0.6667, 0.2407], ["N", 0.8333, 1.0, 0.2407], ["N", 0.6667, 0.1667, 0.2407], ["N", 0.8333, 0.5, 0.2407], ["N", 0.0, 0.8333, 0.2407], ["N", 1.0, 0.3333, 0.2407], ["H", 0.3333, 1.0, 0.2629], ["H", 0.1667, 0.1667, 0.2629], ["H", 0.3333, 0.5, 0.2629], ["H", 0.5, 0.8333, 0.2629], ["H", 0.6667, 0.6667, 0.2629], ["H", 0.6667, 0.1667, 0.2629], ["H", 0.8333, 0.5, 0.2629], ["H", 0.0, 0.8333, 0.2629], ["H", 1.0, 0.3333, 0.2629], ["O", 0.3385, 0.1795, 0.9578], ["O", 0.2912, 0.4069, 0.9089], ["O", 0.8813, 0.4934, 0.7568], ["O", 0.4864, 0.7509, 0.9039], ["O", 0.6612, 0.846, 0.7655], ["Zr", 0.6485, 0.4398, 0.8034], ["O", 0.4222, 0.1833, 0.718], ["O", 0.8645, 0.1577, 0.6519], ["N", 0.8315, 0.7848, 0.7152], ["O", 0.0012, 0.2775, 0.9054], ["O", 0.3387, 0.1606, 0.6526], ["O", 0.8361, 0.6592, 0.6553], ["Zr", 0.7915, 0.6014, 0.7391], ["Y", 0.9711, 0.759, 0.8047], ["O", 0.0682, 0.747, 0.8513], ["Y", 0.8677, 0.0548, 0.9355], ["Y", 0.5214, 0.9885, 0.9032], ["O", 0.1546, 0.3423, 0.6486], ["O", 0.0264, 0.5073, 0.9574], ["O", 0.9615, 0.6183, 0.7075], ["Zr", 0.4111, 0.3559, 0.7281], ["N", 0.8232, 0.8695, 0.8244], ["O", 0.2767, 0.6652, 0.7067], ["Y", 0.9052, 0.0922, 0.8058], ["O", 0.0057, 0.025, 0.9019], ["Zr", 0.1386, 0.2254, 0.8818], ["Zr", 0.8133, 0.9352, 0.7354], ["O", 0.266, 0.1357, 0.8867], ["O", 0.9666, 0.4112, 0.8383], ["Y", 0.6579, 0.665, 0.6793], ["O", 0.2957, 0.3116, 0.7626], ["O", 0.4483, 0.2955, 0.8124], ["N", 0.4673, 0.9085, 0.9528], ["O", 0.4014, 0.6198, 0.7842], ["O", 0.1518, 0.3067, 0.9632], ["Y", 0.4864, 0.3821, 0.9363], ["O", 0.4727, 0.0698, 0.859], ["O", 0.6744, 0.4904, 0.704], ["O", 0.5249, 0.0866, 0.764], ["N", 0.5044, 0.003, 0.66], ["O", 0.0223, 0.9967, 0.6547], ["Zr", 0.7647, 0.5567, 0.8711], ["Y", 0.3139, 0.4106, 0.806], ["Y", 0.2966, 0.9798, 0.7527], ["O", 0.9711, 0.4793, 0.6524], ["O", 0.2899, 0.3504, 0.8528], ["Y", 0.551, 0.0727, 0.8133], ["O", 0.2761, 0.9009, 0.904], ["O", 0.0568, 0.7951, 0.7594], ["O", 0.7133, 0.2433, 0.7032], ["N", 0.6499, 0.3353, 0.6521], ["O", 0.7989, 0.7442, 0.8841], ["O", 0.3304, 0.6797, 0.65], ["Y", 0.4555, 0.725, 0.7406], ["O", 0.5414, 0.5677, 0.8302], ["Zr", 0.1061, 0.6477, 0.7413], ["Zr", 0.8467, 0.9307, 0.869], ["Zr", 0.0556, 0.1748, 0.6739], ["O", 0.8501, 0.2223, 0.7624], ["Zr", 0.3127, 0.7339, 0.8056], ["O", 0.1656, 0.8151, 0.6514], ["O", 0.6221, 0.8925, 0.7107], ["O", 0.8329, 0.1995, 0.9603], ["O", 0.0085, 0.1215, 0.8493], ["O", 0.5641, 0.4625, 0.8903], ["O", 0.6679, 0.355, 0.8492], ["O", 0.742, 0.6491, 0.7804], ["O", 0.8832, 0.4903, 0.8905], ["Zr", 0.6988, 0.0276, 0.6772], ["Y", 0.2233, 0.7432, 0.9374], ["O", 0.0895, 0.622, 0.7952], ["Zr", 0.8165, 0.4451, 0.678], ["Y", 0.4559, 0.2801, 0.8603], ["Zr", 0.3146, 0.8182, 0.676], ["O", 0.7278, 0.3131, 0.7955], ["O", 0.7535, 0.1203, 0.8295], ["Y", 0.078, 0.2633, 0.7457], ["O", 0.006, 0.0088, 0.9608], ["N", 0.6695, 0.4017, 0.9591], ["Y", 0.7941, 0.2552, 0.8664], ["O", 0.7069, 0.8613, 0.9609], ["O", 0.5244, 0.8572, 0.8154], ["Zr", 0.6328, 0.7488, 0.8053], ["O", 0.1346, 0.8412, 0.9613], ["O", 0.4717, 0.5615, 0.7144], ["N", 0.2732, 0.617, 0.8429], ["O", 0.1033, 0.4713, 0.7508], ["Zr", 0.961, 0.4096, 0.7917], ["O", 0.1696, 0.5834, 0.9026], ["O", 0.2987, 0.9209, 0.8104], ["Zr", 0.4959, 0.1839, 0.6758], ["Y", 0.1687, 0.0151, 0.9328], ["Zr", 0.512, 0.7421, 0.9457], ["Y", 0.2479, 0.949, 0.86], ["Zr", 0.0907, 0.5812, 0.8623], ["O", 0.3102, 0.7904, 0.7585], ["Y", 0.0177, 0.8214, 0.684], ["O", 0.9735, 0.0428, 0.7631], ["O", 0.4806, 0.5201, 0.6527], ["O", 0.817, 0.5856, 0.8282], ["Zr", 0.6913, 0.2575, 0.7493], ["O", 0.6052, 0.4004, 0.7569], ["O", 0.901, 0.1042, 0.7059], ["Y", 0.8124, 0.3644, 0.9352], ["O", 0.0814, 0.3124, 0.7966], ["O", 0.6622, 0.2066, 0.9059], ["N", 0.2131, 0.2902, 0.7045], ["O", 0.3037, 0.6184, 0.9604], ["Y", 0.4114, 0.5705, 0.8728], ["O", 0.6802, 0.8595, 0.6538], ["O", 0.2247, 0.8818, 0.7087], ["Y", 0.3025, 0.5035, 0.6785], ["O", 0.5063, 0.5564, 0.9614], ["O", 0.7384, 0.0023, 0.8915], ["Zr", 0.1471, 0.4275, 0.9338]]}, "definitions": "The barrier for holes is the channel's valence edge less the insulator's, and that for electrons is the insulator's conduction edge less the channel's. By our own rule, the glass's valence edge passes over one filled level for every 20 anions, which in oxides usually puts it 0.2 to 0.7 eV under the highest, and with nitrogen can put it further. Its conduction edge passes over up to as many empty levels that are spread over fewer than ten atoms.", "run_times": ["r²SCAN and HSE06 on the channel's crystal (4 atoms): 11 s on 16 vCPUs (Intel Xeon).", "melt, quench and vibrations of the glass with PET-MAD, 6 runs (96 atoms): 1,442 to 2,959 s each on 4 vCPUs (AMD EPYC).", "r²SCAN relaxation of the glass in the DFT code, 6 runs (96 atoms): 143 to 380 s each on 16 vCPUs (AMD EPYC, Intel Xeon).", "levels of the glass in the DFT code, once with HSE06 and twice with dielectric-dependent PBE0, 6 runs (96 atoms): 178 to 672 s each on 16 vCPUs (AMD EPYC, Intel Xeon).", "melt and quench of the insulator on the channel with PET-MAD, 10 runs (283 atoms): 654 to 1,534 s each on 16 vCPUs (AMD EPYC, Intel Xeon).", "r²SCAN relaxation of the stack in the DFT code, 10 runs (373 atoms): 397 to 1,052 s each on 16 vCPUs (AMD EPYC, Intel Xeon)."]}